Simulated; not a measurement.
{"formula": "Ga5P3Se3", "space_group": "Pmm2", "property": "electronic permittivity and Born charges", "method": {"name": "HSE06 perturbation theory, with the ions held, on the structure from r²SCAN", "program": "dft", "known_error": "In our tests of HSE06 on 19 crystals without moments, the electronic permittivity was typically 2% from the measured one, and at worst 35% too low."}, "notes": ["The indices and the reflectance, at normal incidence, hold well below the gap and above the vibrations, and the polarisability is by Clausius and Mossotti's relation. A single permittivity is a mean over directions, and the single index and the reflectance follow from the mean electronic permittivity. The principal indices are listed lowest first, and the birefringence is their spread.", "Tensors have x along a and y in the plane of a and b, and a Born tensor is that of the atom at its site's listed position, with a row for each direction of the field. An element's sites are numbered in the structure's order.", "The structure's stability wasn't tested in HSE06."], "caution": "Some of these results are doubtful; see the notes after them.", "values": {"electronic_permittivity": 7.78, "refractive_index": 2.79, "principal_refractive_indices": [2.783, 2.79, 2.793], "birefringence": 0.01, "reflectance_below_the_gap": 0.223, "electronic_polarisability_Å3_per_formula_unit": 40.7, "electronic_permittivity_tensor": [[7.8, 0, 0], [0, 7.78, 0], [0, 0, 7.74]], "born_charges_e": [{"site": "Ga1", "mean": 2.11, "tensor": [[2.19, 0, 0], [0, 1.95, 0], [0, 0, 2.17]]}, {"site": "Ga2", "mean": 2.65, "tensor": [[2.77, 0, 0], [0, 2.92, 0.64], [0, -0.63, 2.26]]}, {"site": "Ga3", "mean": 2.26, "tensor": [[2.25, 0, 0], [0, 2.1, -0.09], [0, 0.07, 2.44]]}, {"site": "P1", "mean": -2.08, "tensor": [[-2.19, 0, 0], [0, -1.79, 0], [0, 0, -2.25]]}, {"site": "P2", "mean": -2.1, "tensor": [[-2.13, 0, 0], [0, -2.09, -0.03], [0, 0.13, -2.1]]}, {"site": "Se1", "mean": -1.8, "tensor": [[-0.85, 0, 0], [0, -3.12, 0], [0, 0, -1.42]]}, {"site": "Se2", "mean": -1.93, "tensor": [[-2.47, 0, 0], [0, -1.46, -0.82], [0, -0.5, -1.84]]}]}, "structure": {"cell": {"a": 3.86, "b": 11.578, "c": 5.509}, "sites": [["Ga", "1a", 0, 0, 0], ["Ga", "2g", 0, 0.3365, 0.0084], ["Ga", "2h", 0.5, 0.1632, 0.4969], ["P", "1c", 0.5, 0, 0.7516], ["P", "2g", 0, 0.1667, 0.2493], ["Se", "1b", 0, 0.5, 0.2591], ["Se", "2h", 0.5, 0.3412, 0.7306]], "relaxed_in": "r²SCAN", "starting_structure": "a calculated one, made by putting other elements into a structure from the Materials Project or the Crystallography Open Database and relaxing it with the learned potential PET-OMat"}, "ground_state": {"method": "r²SCAN", "program": "dft", "energy_above_hull_meV_per_atom": 6, "magnetic_order": "none"}, "notes_on_the_results": {"notes": ["Those differ slightly, which adds to the error of any difference between the runs, and can by itself fail a check.", "The field's first k-mesh was too coarse, so HSE06's response is from a finer one.", "Where the gap without exact exchange is narrow or closed, as it is here, HSE06's electronic permittivity can be far off.", "The remaining notes are on the crystal's structure and ground state.", "At its size, the gap in r²SCAN is typically 20 to 40% too narrow, by our tests, and can be under half the real one."]}, "run_times": {"this_property": ["HSE06 single point (11 atoms, 32 k-points): 22 s on 16 vCPUs (AMD EPYC).", "HSE06 DFPT permittivity and Born charges with their ground state (11 atoms, 32 k-points): 17 min on 16 vCPUs (AMD EPYC).", "r²SCAN DFPT permittivity and Born charges with their ground state (11 atoms, 32 k-points): 76 s on 16 vCPUs (AMD EPYC).", "r²SCAN DFPT permittivity and Born charges with their ground state (11 atoms, 100 k-points, 384-point k-mesh for the density and further k-points of its own for the field's response): 65 s on 16 vCPUs (AMD EPYC).", "HSE06 DFPT permittivity and Born charges with their ground state (11 atoms, 150 k-points, further k-points of its own for the field's response): 6.8 min on 32 vCPUs (AMD EPYC).", "Together these used 8.9 vCPU-hours."]}}